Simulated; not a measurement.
{"material": "amorphous SiO₂/largely crystalline HfO₂ with an oxide layer of 75% Al and 25% Hg", "family": "dipole layers between amorphous silica and largely crystalline hafnia", "design": {"dopant": "Al", "codopant": "Hg", "share": 25}, "added_cations_1e14_per_cm2": {"Al": 5.44, "Hg": 1.81}, "method": "Learned potentials made this structure. NEP89 quenched the two films, and PET-MAD relaxed them, and then, with every mass set to 25 u, melted the middle of the stack at 5000 K, held it at 3200 K for 4.5 ps, cooled it to 1400 K in 9 ps and then to 100 K, and relaxed it. r²SCAN at 500 eV (PAW, Γ point, dipole correction) then relaxed it for up to 12 steps, towards 0.12 eV/Å. Atoms tagged 0 stayed where the potentials put them, and those tagged 2 moved as one body. The undoped stacks' and crystalline oxides' values were calculated beforehand in the DFT code, with the same PAW files. A threshold shift is the vacuum step of a blank, which is the same stack with a layer of HfO₂, less this stack's.", "check_against_measurements": "This method missed its check: for six elements, differences between mean shifts were 0.32 V off, where 0.25 was allowed and predicting no change gives 0.44. That supports a large change's direction, and not its size. The other quantities are unchecked. Measured with Al alone, in other stacks: +40 mV for each 10¹⁴/cm² (Suarez-Segovia et al., IEEE Electron Device Letters), and +0.12 V for 0.56 nm of its oxide (Zheng et al., IEEE Transactions on Electron Devices, 2022). No measured shift was compared for Hg.", "limits": "There is no silicon channel, gate metal or fixed charge, and the layer was put at the interface by hand. The potentials have no explicit long-range electrostatics. PET-MAD's energies favour large dipoles more than r²SCAN's do, so it probably exaggerates differences between layers. The slab's free faces can set its gap. The melt's height is fixed by an assumed volume for each oxide, which the added thickness mostly repeats.", "note": "This is one small glass. Its step scatters from glass to glass by 0.6 to 1.2 V, depending on the layer, so only the mean of many is a prediction. A state's shares are as the DFT code divides it among the atoms, and another division would give other shares.", "zero_of_the_shifts": "The blank only adds HfO₂ to HfO₂, which should shift nothing, yet its vacuum step lies 0.26 ± 0.05 V from that of the stack with no layer, for an unknown cause. So the zero of these shifts is unsure by about that much, and those from the blank were mostly more negative than the measured ones.", "threshold_shift_of_all_cells_V": {"mean": -0.363, "standard_error": 0.088, "cells": 101, "mean_from_the_stack_with_no_layer": -0.082}, "r2SCAN": {"vacuum_step_hafnia_less_silica_eV": -1.305, "slab_gap_eV": 2.791, "highest_filled_state_shares": {"Si": 0.0, "O": 0.94, "Hf": 0.05, "Hg": 0.0, "Al": 0.01}, "lowest_empty_state_shares": {"Si": 0.01, "O": 0.49, "Hf": 0.05, "Hg": 0.4, "Al": 0.05}, "threshold_shift_V": 0.453, "largest_force_left_eV_per_angstrom": 0.101, "dopants": {"Al": {"effective_coordination_number": 4.26, "oxygen_bond_angstrom": 1.806, "share_of_its_oxygens_on_Si": 0.35, "share_of_its_oxygens_on_Hf": 0.65}, "Hg": {"effective_coordination_number": 2.56, "oxygen_bond_angstrom": 2.148, "share_of_its_oxygens_on_Si": 0.33, "share_of_its_oxygens_on_Hf": 0.67}}, "Si_O_Si_bridges": 43, "oxygens_on_one_Si": 10, "O_O_bonds": 0}, "structure_from_the_learned_potentials": {"cell_angstrom": [10.5, 10.5, 29.0], "elements": "Si O Si O O O O O O Si O O O O Si Si O Si O Si O O O O Si O Si Si O O Si O O Si Si Si O O O Si O Si O O O Si Si Si Si O O O O O O O O O O O Si Si O O Si O O Si O O O O O O O Hf Hf O O Hf O O O Hf O O Hf O Hf O O Hf O Hf O O Hf Hf O O Hf O O Hf O O O O Hf Hf Hf O O O O O Hf O Hf O O O O O O O O Hf Hf O O O Hf Hf Hf O O O O O O Hf Hf O O Hg O O Al Al O O O Hg Al O O O O Al Al Al O", "tags": "0001010000110101000111100111100111110110010100100001100100011101111000111121211111212121212121111122121121212222111221222221121112212212122212221111111111111111111", "positions_angstrom": [[9.522, 5.212, 6.653], [1.116, 10.161, 7.864], [8.882, 2.516, 6.646], [0.679, 0.687, 12.056], [2.77, 6.05, 5.821], [8.521, 2.911, 12.631], [8.828, 3.955, 5.869], [6.67, 3.954, 9.219], [2.35, 8.626, 5.938], [1.227, 9.735, 6.274], [10.282, 7.784, 13.199], [9.406, 5.348, 12.873], [7.623, 1.512, 6.379], [4.173, 8.273, 10.282], [9.323, 7.994, 6.593], [3.51, 4.432, 9.364], [2.025, 3.406, 5.558], [4.542, 7.228, 9.104], [2.175, 1.933, 7.609], [2.223, 0.753, 11.585], [8.436, 1.046, 10.822], [0.122, 1.245, 9.345], [2.81, 2.193, 12.116], [5.944, 7.46, 8.285], [6.15, 8.318, 6.905], [2.845, 9.772, 11.978], [9.217, 6.983, 12.273], [10.366, 8.062, 9.682], [2.632, 0.751, 9.994], [8.635, 5.38, 8.021], [1.447, 2.0, 6.152], [4.793, 6.568, 13.715], [6.263, 2.225, 11.218], [8.284, 7.617, 16.224], [9.532, 3.96, 11.922], [2.182, 3.7, 11.933], [1.71, 0.561, 5.431], [4.316, 3.082, 9.67], [2.703, 7.154, 12.131], [3.375, 7.465, 6.389], [9.518, 6.581, 5.81], [7.574, 1.66, 12.05], [7.717, 8.217, 6.485], [4.438, 5.725, 9.672], [3.365, 7.484, 8.014], [2.111, 4.739, 6.534], [3.229, 6.286, 13.386], [8.258, 4.146, 8.996], [6.875, 0.624, 7.545], [3.033, 4.495, 7.83], [9.944, 7.774, 8.099], [7.203, 0.744, 13.297], [0.577, 3.584, 12.112], [5.924, 9.937, 6.998], [8.842, 2.826, 8.244], [9.672, 9.429, 10.117], [4.935, 7.755, 5.934], [0.576, 4.932, 7.033], [10.242, 9.147, 5.904], [1.469, 8.214, 10.08], [9.225, 0.375, 9.592], [5.847, 2.635, 9.705], [5.98, 1.523, 8.538], [9.73, 6.958, 10.722], [2.756, 8.378, 11.09], [9.037, 4.252, 10.421], [7.652, 7.26, 12.462], [1.67, 0.915, 8.761], [10.326, 1.927, 6.274], [8.086, 10.448, 8.39], [2.31, 4.349, 10.446], [2.948, 4.673, 13.013], [6.426, 4.3, 17.93], [10.22, 0.72, 17.898], [1.396, 4.656, 23.565], [1.548, 10.149, 17.211], [8.401, 6.101, 22.034], [1.579, 3.601, 19.282], [8.523, 8.854, 19.501], [10.091, 7.602, 19.433], [9.557, 6.647, 15.481], [1.347, 1.081, 19.967], [6.644, 2.265, 21.559], [10.141, 2.156, 19.468], [1.389, 2.212, 23.502], [6.602, 1.253, 18.038], [3.145, 3.508, 23.141], [1.411, 6.5, 20.032], [6.646, 3.515, 23.145], [4.501, 3.577, 19.28], [4.899, 9.906, 23.561], [3.051, 2.148, 19.46], [10.143, 7.508, 21.544], [3.159, 7.783, 19.19], [8.487, 0.985, 19.848], [1.156, 8.767, 18.8], [9.933, 2.216, 16.16], [4.941, 10.305, 17.748], [6.649, 10.235, 21.748], [8.402, 9.913, 23.559], [6.404, 2.619, 19.43], [3.149, 4.979, 21.749], [5.106, 6.311, 19.461], [6.685, 7.734, 19.343], [10.146, 10.234, 21.738], [8.325, 0.986, 15.979], [3.144, 2.258, 21.553], [8.353, 4.057, 16.165], [4.899, 0.849, 22.039], [10.149, 8.762, 23.127], [1.397, 0.846, 22.026], [10.138, 2.262, 21.547], [3.297, 8.958, 17.487], [3.07, 0.977, 17.8], [8.34, 6.282, 19.872], [8.397, 2.22, 23.511], [4.899, 6.097, 22.038], [7.645, 6.67, 17.432], [3.15, 8.76, 23.131], [6.659, 7.513, 21.552], [3.153, 7.506, 21.549], [3.151, 10.231, 21.741], [4.893, 4.658, 23.569], [9.122, 8.817, 16.898], [6.627, 9.117, 17.866], [1.398, 7.465, 23.497], [4.858, 1.13, 19.904], [8.246, 10.383, 18.008], [8.552, 4.856, 18.173], [8.409, 7.469, 23.51], [6.648, 4.985, 21.756], [7.175, 7.932, 15.118], [8.397, 0.853, 22.033], [1.398, 6.092, 22.03], [6.252, 4.201, 15.802], [4.892, 2.215, 23.515], [8.291, 3.512, 19.623], [4.904, 7.466, 23.508], [8.398, 4.663, 23.566], [10.148, 4.979, 21.745], [4.844, 8.822, 19.539], [6.654, 8.763, 23.137], [10.144, 3.509, 23.137], [1.4, 9.906, 23.552], [6.091, 2.545, 15.02], [0.704, 10.258, 13.852], [4.286, 4.54, 16.453], [2.103, 6.542, 14.576], [9.07, 5.013, 14.78], [1.427, 5.255, 18.777], [1.036, 8.987, 15.518], [10.023, 3.311, 17.819], [7.219, 5.342, 14.42], [2.251, 4.278, 15.662], [6.733, 0.915, 15.014], [1.081, 1.189, 15.817], [10.369, 5.924, 18.178], [5.491, 0.029, 15.905], [2.955, 5.939, 18.164], [6.567, 6.901, 13.815], [4.585, 5.021, 18.256], [0.58, 7.451, 14.744], [0.143, 3.936, 15.085]]}, "structure_after_r2SCAN": {"cell_angstrom": [10.5, 10.5, 29.0], "elements": "Si O Si O O O O O O Si O O O O Si Si O Si O Si O O O O Si O Si Si O O Si O O Si Si Si O O O Si O Si O O O Si Si Si Si O O O O O O O O O O O Si Si O O Si O O Si O O O O O O O Hf Hf O O Hf O O O Hf O O Hf O Hf O O Hf O Hf O O Hf Hf O O Hf O O Hf O O O O Hf Hf Hf O O O O O Hf O Hf O O O O O O O O Hf Hf O O O Hf Hf Hf O O O O O O Hf Hf O O Hg O O Al Al O O O Hg Al O O O O Al Al Al O", "tags": "0001010000110101000111100111100111110110010100100001100100011101111000111121211111212121212121111122121121212222111221222221121112212212122212221111111111111111111", "positions_angstrom": [[9.522, 5.212, 6.653], [1.116, 10.161, 7.864], [8.882, 2.516, 6.646], [0.647, 0.66, 11.914], [2.77, 6.05, 5.821], [8.464, 2.81, 12.646], [8.828, 3.955, 5.869], [6.67, 3.954, 9.219], [2.35, 8.626, 5.938], [1.227, 9.735, 6.274], [10.01, 7.727, 13.048], [9.214, 5.287, 12.755], [7.623, 1.512, 6.379], [4.148, 8.258, 10.289], [9.323, 7.994, 6.593], [3.487, 4.434, 9.363], [2.025, 3.406, 5.558], [4.542, 7.228, 9.104], [2.175, 1.933, 7.609], [2.213, 0.721, 11.552], [8.4, 1.056, 10.777], [0.115, 1.236, 9.331], [2.762, 2.168, 12.097], [5.944, 7.46, 8.285], [6.15, 8.318, 6.905], [2.819, 9.746, 11.959], [8.999, 6.897, 12.104], [10.326, 8.051, 9.674], [2.656, 0.735, 9.97], [8.635, 5.38, 8.021], [1.447, 2.0, 6.152], [4.57, 6.536, 13.718], [6.211, 2.249, 11.188], [7.961, 7.446, 15.998], [9.467, 3.87, 11.911], [2.115, 3.657, 11.885], [1.71, 0.561, 5.431], [4.294, 3.087, 9.647], [2.579, 7.124, 12.075], [3.375, 7.465, 6.389], [9.518, 6.581, 5.81], [7.483, 1.606, 11.986], [7.717, 8.217, 6.485], [4.413, 5.727, 9.684], [3.365, 7.484, 8.014], [2.111, 4.739, 6.534], [3.014, 6.255, 13.358], [8.258, 4.146, 8.996], [6.875, 0.624, 7.545], [3.033, 4.495, 7.83], [9.944, 7.774, 8.099], [7.018, 0.617, 13.134], [0.517, 3.54, 12.094], [5.924, 9.937, 6.998], [8.842, 2.826, 8.244], [9.634, 9.413, 10.133], [4.935, 7.755, 5.934], [0.576, 4.932, 7.033], [10.242, 9.147, 5.904], [1.424, 8.215, 10.059], [9.222, 0.364, 9.583], [5.823, 2.65, 9.676], [5.98, 1.523, 8.538], [9.631, 6.895, 10.602], [2.711, 8.362, 11.066], [9.019, 4.178, 10.412], [7.425, 7.152, 12.207], [1.67, 0.915, 8.761], [10.326, 1.927, 6.274], [8.086, 10.448, 8.39], [2.255, 4.316, 10.407], [2.834, 4.639, 12.973], [5.886, 4.154, 17.553], [9.668, 0.581, 17.593], [0.822, 4.503, 23.196], [1.036, 10.045, 16.986], [7.827, 5.948, 21.665], [1.027, 3.455, 18.941], [7.899, 8.708, 19.285], [9.524, 7.504, 19.02], [9.226, 6.501, 15.276], [0.81, 0.92, 19.582], [6.07, 2.113, 21.19], [9.602, 2.011, 19.128], [0.815, 2.06, 23.133], [6.05, 1.082, 17.717], [2.57, 3.356, 22.772], [0.844, 6.356, 19.659], [6.072, 3.363, 22.776], [3.949, 3.433, 18.902], [4.325, 9.754, 23.192], [2.509, 2.011, 19.107], [9.569, 7.355, 21.174], [2.626, 7.609, 18.849], [7.923, 0.842, 19.507], [0.658, 8.651, 18.55], [9.392, 2.056, 15.875], [4.418, 10.144, 17.381], [6.075, 10.082, 21.379], [7.828, 9.76, 23.19], [5.839, 2.47, 19.075], [2.575, 4.827, 21.38], [4.53, 6.159, 19.082], [6.124, 7.591, 19.004], [9.571, 10.082, 21.368], [7.809, 0.763, 15.771], [2.57, 2.106, 21.184], [7.865, 3.87, 15.846], [4.325, 0.697, 21.67], [9.575, 8.609, 22.758], [0.822, 0.694, 21.657], [9.564, 2.109, 21.178], [2.768, 8.811, 17.173], [2.583, 0.857, 17.438], [7.77, 6.126, 19.499], [7.823, 2.067, 23.142], [4.325, 5.945, 21.669], [7.118, 6.472, 17.03], [2.576, 8.608, 22.762], [6.085, 7.361, 21.183], [2.578, 7.354, 21.18], [2.577, 10.078, 21.372], [4.319, 4.506, 23.2], [8.791, 8.502, 16.92], [6.119, 8.953, 17.487], [0.824, 7.312, 23.128], [4.294, 0.985, 19.552], [7.708, 10.224, 17.757], [7.997, 4.693, 17.868], [7.834, 7.317, 23.14], [6.074, 4.833, 21.386], [7.012, 7.959, 14.819], [7.823, 0.701, 21.664], [0.824, 5.94, 21.661], [5.782, 4.123, 15.41], [4.318, 2.063, 23.146], [7.714, 3.343, 19.298], [4.33, 7.313, 23.138], [7.824, 4.511, 23.197], [9.574, 4.827, 21.376], [4.319, 8.667, 19.195], [6.08, 8.61, 22.768], [9.57, 3.357, 22.768], [0.826, 9.754, 23.183], [5.682, 2.439, 14.671], [0.456, 10.132, 13.627], [3.788, 4.386, 16.085], [1.806, 6.477, 14.457], [8.697, 4.883, 14.575], [0.867, 5.106, 18.423], [0.578, 8.889, 15.326], [9.481, 3.172, 17.515], [6.917, 5.283, 14.139], [1.769, 4.084, 15.418], [6.282, 0.782, 14.756], [0.565, 1.084, 15.563], [9.807, 5.766, 17.842], [4.962, -0.09, 15.539], [2.398, 5.763, 17.794], [6.343, 6.876, 13.594], [4.05, 4.868, 17.872], [0.252, 7.325, 14.583], [-0.282, 3.792, 14.881]]}, "run_times": ["melt and quench of 2 cells with the learned potential PET-MAD, 64 runs (163 atoms): 2,232 to 5,127 s each on 4 vCPUs (AMD EPYC, Intel Xeon).", "r²SCAN relaxation, 123 runs (163 atoms): 96 to 1,731 s each on 16 vCPUs (AMD EPYC, Intel Xeon).", "HSE06 single point, 3 runs (163 atoms): 412 to 767 s each on 16 vCPUs (AMD EPYC, Intel Xeon)."]}